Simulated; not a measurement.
{"formula": "NaTlSnBr6", "space_group": "P-31c", "property": "Bader charges", "method": {"name": "r²SCAN+rVV10, with Bader's analysis of the density", "program": "our DFT code", "known_error": "In our tests on over 100 crystals, our DFT code's and VASP's mean charges of an element differed by 0.01 e in the median, and by about 0.3 e at most, in perchlorates, where our DFT code's match a calculation with all the electrons."}, "notes": ["A Bader charge is not an oxidation state: in a salt it's usually smaller, and in an alloy it also counts how the atoms share the space.", "Our own script averages the atoms' charges, and gives any maximum of the density on a bond between two like atoms of a non-metal or metalloid to those atoms.", "The values leave out spin–orbit coupling.", "The remaining notes are on the crystal's structure and ground state.", "Without spin–orbit coupling, the gap in r²SCAN+rVV10 of a halide of Tl or Pb is typically about 10% too narrow."], "values": {"mean_charges_e": {"Na": 0.87, "Tl": 0.73, "Sn": 1.8, "Br": -0.57}, "mean_basin_volumes_Å3": {"Na": 9.5, "Tl": 32.5, "Sn": 14.8, "Br": 40.5}}, "structure": {"cell": {"a": 7.278, "c": 13.369}, "sites": [["Na", "2c", "1/3", "2/3", 0.25], ["Tl", "2b", 0, 0, 0], ["Sn", "2d", "2/3", "1/3", 0.25], ["Br", "12i", 0.0313, 0.3837, 0.6349]], "relaxed_in": "r²SCAN+rVV10", "starting_structure": "a calculated one from the Alexandria database"}, "ground_state": {"method": "r²SCAN+rVV10", "program": "our DFT code", "energy_above_hull_meV_per_atom": 50, "magnetic_order": "none"}, "notes_on_the_results": {"notes": ["The basins leave out 2% of the cell, where the density is under 0.001 electrons per bohr³."]}, "run_times": {"this_property": ["Our DFT code, r²SCAN+rVV10 single point with Bader charges (18 atoms, 75 k-points): 12 s on 16 vCPUs (Intel Xeon)."]}}